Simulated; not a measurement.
{"formula": "Mg2SiO4", "space_group": "Cmc2_1", "property": "Seebeck coefficient against doping and temperature", "of": {"carriers": "holes"}, "method": {"name": "Boltzmann equation at a constant relaxation time, on HSE06's bands with spin–orbit coupling, as our own script fitted them to its levels and r²SCAN's", "program": "The DFT code and BoltzTraP2 26.3.1", "known_error": "In our only tests with gaps over 1 eV in r²SCAN, on three oxides and TiCoSb, whose gaps reach 2.2 eV, it fell short of all 14 measured coefficients, typically by a third. Our checks add no k-points between the lines that a note describes, so a value can occasionally be off by several times what they show, above all where many bands cross near an edge, as in a supercell."}, "notes": ["Each mass is that of one parabolic band with as many holes and the same conductivity or Seebeck coefficient.", "While one sign of carrier conducts, the coefficient depends on how the relaxation time changes with energy, and not on its length. The second set of values has scattering in proportion to the density of states, which in doped crystals missed measurements by more, nearly always falling short, and sometimes had the wrong sign.", "Doping only moves the Fermi level in the static crystal's bands, which is crude at 10²¹ per cm³. Phonon drag and polarons are left out, and whether the crystal can be so doped or so heated isn't calculated.", "The remaining notes are on the crystal's structure and ground state.", "The gap in r²SCAN is typically 20 to 30% too narrow, by our tests."], "caution": "Some of these results are doubtful; see the notes after them.", "structure": {"cell": {"a": 2.765, "b": 9.376, "c": 9.366}, "sites": [["Mg", "4a", 0, 0.1091, 0], ["Mg", "4a", 0, 0.3613, 0.169], ["Si", "4a", 0, 0.373, 0.8143], ["O", "4a", 0, 0.0061, 0.253], ["O", "4a", 0, 0.2477, 0.361], ["O", "4a", 0, 0.2946, 0.642], ["O", "4a", 0, 0.4548, 0.9776]], "relaxed_in": "r²SCAN", "starting_structure": "a calculated one from the Materials Project"}, "values": {"net_doping_per_cm3": [1e+18, 1e+19, 1e+20, 1e+21], "seebeck_coefficient_microvolt_per_K": {"300 K": [716, 518, 322, 142], "600 K": [795, 596, 398, 204], "900 K": [840, 642, 444, 248]}, "seebeck_coefficient_with_scattering_by_density_of_states_microvolt_per_K": {"300 K": [638, 440, 247, 91], "600 K": [741, 543, 346, 159], "900 K": [797, 598, 401, 208]}, "seebeck_coefficient_by_axis_microvolt_per_K": {"a": {"300 K": [711, 513, 318, 137], "600 K": [785, 587, 389, 194], "900 K": [828, 630, 431, 235]}, "b": {"300 K": [767, 569, 374, 194], "600 K": [864, 665, 467, 272], "900 K": [898, 700, 501, 303]}, "c": {"300 K": [743, 544, 349, 168], "600 K": [834, 636, 438, 245], "900 K": [886, 687, 489, 293]}}, "conductivity_over_relaxation_time_1e18_per_ohm_m_s": {"300 K": [0.015, 0.15, 1.4, 13], "600 K": [0.01, 0.1, 1.0, 9.3], "900 K": [0.0079, 0.079, 0.79, 7.4]}, "conductivity_over_relaxation_time_by_axis_1e18_per_ohm_m_s": {"a": {"300 K": [0.039, 0.39, 3.8, 33], "600 K": [0.026, 0.26, 2.6, 23], "900 K": [0.019, 0.19, 1.9, 17]}, "b": {"300 K": [0.0012, 0.012, 0.12, 1.3], "600 K": [0.0014, 0.014, 0.14, 1.5], "900 K": [0.0015, 0.015, 0.15, 1.5]}, "c": {"300 K": [0.0039, 0.039, 0.38, 3.8], "600 K": [0.0035, 0.035, 0.35, 3.5], "900 K": [0.0033, 0.033, 0.33, 3.3]}}, "fermi_level_below_the_valence_band_top_eV": {"300 K": [-0.15, -0.09, -0.03, 0.05], "600 K": [-0.36, -0.24, -0.12, 0.0], "900 K": [-0.6, -0.42, -0.24, -0.06]}, "conductivity_mass_in_electron_masses": {"300 K": [1.9, 1.9, 2.0, 2.2], "600 K": [2.7, 2.7, 2.8, 3.0], "900 K": [3.6, 3.6, 3.6, 3.8]}, "seebeck_mass_in_electron_masses": {"300 K": [5.6, 5.6, 5.6, 5.6], "600 K": [5.1, 5.1, 5.1, 5.0], "900 K": [4.9, 4.9, 4.9, 4.8]}, "highest_power_factor_over_relaxation_time_1e10_W_per_m_K2_s": {"300 K": 26, "600 K": 39, "900 K": 46}, "doping_at_that_power_factor_per_cm3": {"300 K": 7e+20, "600 K": 1e+21, "900 K": 1e+21}, "seebeck_coefficient_at_that_power_factor_microvolt_per_K": {"300 K": 165, "600 K": 204, "900 K": 248}, "gap_of_these_bands_eV": 6.75}, "ground_state": {"method": "r²SCAN", "program": "dft", "energy_above_hull_meV_per_atom": 208, "magnetic_order": "none"}, "notes_on_the_results": {"notes": ["The bands are r²SCAN's, corrected by a fit to HSE06's own levels at 47 k-points. Near the edges the fit misses a point that is left out of it by about 2 meV, on average.", "The bands have a gap of 6.75 eV, against a gap of 5.75 eV in r²SCAN with spin–orbit coupling.", "Within 0.3 eV of their top, the valence bands have maxima at Γ (one valley), at a point near k = (0.16, 0.01, 0) (2 valleys, 0.04 eV lower), at the zone-boundary point k = (0, 1, 0.5) (one valley, 0.06 eV lower), at Γ (one valley, 0.13 eV lower) and further off at other points. Here k is in the reciprocal axes of the conventional cell. Valleys with a barrier of under 15 meV between them count as one. Where two bands cross, the interpolation can make the crossing look like a valley.", "The sums count the calculated bands' states within 1.2 eV of the band edges, with BoltzTraP2's limit on the Fermi function's argument (fd._FD_XMAX) set to 60. For the second set, our script finds the mean squared velocity at each energy in bins of 0.005 meV, on up to eight randomly shifted k-meshes.", "BoltzTraP2 interpolated the bands from 549 k-points that symmetry leaves distinct, and misses further points near the edges by about 1 meV. The crystal's lattice planes lie up to 9.4 Å apart, so each k-point near a band edge was put on a line of 12 across the zone, at right angles to those planes. As a check, the sums were repeated with lines of half as many, and with a Fourier series that is smoother from one line to the next, each time with other random shifts. That changes the given tables of Seebeck coefficients and conductivities by 2% or less, with a coefficient's size taken as at least 86 μV/K and at most 500.", "The values without an axis are for grains of all orientations side by side. It can conduct under 5% as well along b as it does at best, so the coefficient there is of little use.", "The highest power factor is sought among the dopings of 10¹⁷ to 10²¹ per cm³ that give the coefficient the carriers' own sign, and leave the Fermi level within 0.5 eV of the gap. At 600 and 900 K it is still rising at one of those limits.", "The remaining notes are on the crystal's structure and ground state.", "The crystal lies 208 meV per atom above another structure of this formula, a measured one (COD 9014297) in space group Pnma."]}, "run_times": {"this_property": ["r²SCAN+SOC single point with band energies, 5 runs (14 atoms, 80 k-points): from 9 s (bands at 19 k-points) to 17 s (bands at 87 k-points) on 16 vCPUs (AMD EPYC), summing to 62 s.", "Gaussian-process model of a hybrid's correction to the bands, 3 runs: 2 to 3 s each on 4 vCPUs (AMD EPYC), summing to 7 s.", "HSE06+SOC single point with band energies, 2 runs (14 atoms, 48 k-points, light settings): 71 s (bands at 12 k-points) and 87 s (bands at 18 k-points) on 16 vCPUs (AMD EPYC).", "r²SCAN+SOC single point with band energies, 3 runs (14 atoms, 80 k-points): from 15 s (bands at 119 k-points) to 44 s (bands at 118 k-points) on 16 vCPUs (Intel Xeon), summing to 75 s.", "BoltzTraP2, band interpolation and Boltzmann transport, 3 runs (14 atoms, 22 bands): from 66 s to 73 s (both of those: 549 irreducible k-points) on 4 vCPUs (AMD EPYC), summing to 3.5 min.", "BoltzTraP2, band interpolation and search for valleys (14 atoms, 22 bands, 199 irreducible k-points): 7 s on 4 vCPUs (AMD EPYC).", "Together these used 93 vCPU-minutes."]}}